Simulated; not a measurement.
{"formula": "Ce3Si2S8Cl", "space_group": "C2/c", "property": "a calculation that gave no result", "of": {"calculation": "harmonic phonons", "settings": {"functional": "r2SCAN", "listed": true}}, "method": {"name": "harmonic phonons, for the crystal as relaxed in r²SCAN", "program": "dft"}, "notes": ["The remaining notes are on the crystal's structure and ground state.", "r²SCAN leaves the 4f electron of trivalent Ce at the Fermi level, which can make an insulator a metal. A partly filled 4f shell has several states in r²SCAN, and a calculation can end in one that is up to 0.1 eV per atom above the lowest.", "r²SCAN can choose the wrong magnetic order, or give one to a crystal that really has none."], "caution": "The crystal's structure or ground state is in some doubt; see the notes after the results.", "structure": {"cell": {"a": 15.672, "b": 7.73, "c": 11.06, "beta": 96.5}, "sites": [["Ce", "4e", 0, 0.1177, 0.25], ["Ce", "8f", 0.1931, 0.3786, 0.6869], ["Si", "8f", 0.1606, 0.0309, 0.0312], ["S", "8f", 0.0656, 0.1555, 0.5549], ["S", "8f", 0.1465, 0.2487, 0.1419], ["S", "8f", 0.1485, 0.0884, 0.8431], ["S", "8f", 0.2155, 0.4264, 0.4155], ["Cl", "4e", 0, 0.4955, 0.25]], "relaxed_in": "r²SCAN", "starting_structure": "a measured one from the Crystallography Open Database"}, "ground_state": {"method": "r²SCAN", "program": "dft", "energy_above_hull_meV_per_atom": 0, "magnetic_order": "antiferromagnetic", "kind_of_order_is_decided_in_this_method": false}, "notes_on_the_results": {"notes": ["It was stopped before it finished.", "The remaining notes are on the crystal's structure and ground state.", "The magnetic order is undecided, since the lowest states are too close to rank with confidence.", "Beside the open 4f shell of trivalent Ce, the gap in r²SCAN usually opens at the 4f levels, and one of this size was typically a third of HSE06's in our tests."]}, "run_times": {"this_calculation": ["r²SCAN single point, with its SCF unconverged, 150 runs (spin-polarised): from 19 min (28 atoms, 120 k-points) to 3.1 h (56 atoms, 60 k-points) on 16 vCPUs (AMD EPYC), summing to 263 h.", "r²SCAN single point (28 atoms, 120 k-points, spin-polarised): 19 min on 16 vCPUs (AMD EPYC).", "r²SCAN single point (28 atoms, 120 k-points, spin-polarised): 51 min on 32 vCPUs (AMD EPYC).", "Together these used 4237 vCPU-hours."]}}